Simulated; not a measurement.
{"formula": "La3Rh2Ge3", "space_group": "Cmcm", "property": "electric field gradients and quadrupole couplings", "method": {"name": "r²SCAN", "program": "dft", "known_error": "In our tests on 74 crystals, 83 quadrupole couplings of various elements lay typically 10% from the measured ones, and within 25% four times in five, though small ones can be far off."}, "notes": ["The gradients are for atoms at rest. Vzz is the tensor's principal value of largest size. A coupling is the size of eQVzz/h, for the isotope's tabulated quadrupole moment Q (Stone, IAEA, INDC(NDS)-0833, 2021). A site's number counts its element's sites in the structure's order."], "caution": "Some of these results are doubtful; see the notes after them.", "structure": {"cell": {"a": 4.303, "b": 11.411, "c": 14.991}, "sites": [["La", "4c", 0, 0.1534, 0.25], ["La", "8f", 0, 0.4273, 0.105], ["Rh", "8f", 0, 0.2843, 0.6054], ["Ge", "4c", 0, 0.8519, 0.25], ["Ge", "8f", 0, 0.1507, 0.037]], "relaxed_in": "r²SCAN", "starting_structure": "a calculated one from the Alexandria database"}, "values": {"sites": {"La1": {"Vzz_1e21_V_per_m2": -7.36, "asymmetry": 0.03, "Vzz_axis": "along c (towards a neighbouring Ge)", "isotope": "139La", "quadrupole_coupling_size_MHz": 36.7, "highest_NQR_line_MHz": 7.86}, "La2": {"Vzz_1e21_V_per_m2": 7.28, "asymmetry": 0.6, "Vzz_axis": "along c", "isotope": "139La", "quadrupole_coupling_size_MHz": 36.2, "highest_NQR_line_MHz": 7.47}, "Rh": {"Vzz_1e21_V_per_m2": 7.92, "asymmetry": 0.26}, "Ge1": {"Vzz_1e21_V_per_m2": -3.46, "asymmetry": 0.51, "isotope": "73Ge", "quadrupole_coupling_size_MHz": 16.4, "highest_NQR_line_MHz": 2.67}, "Ge2": {"Vzz_1e21_V_per_m2": 11.0, "asymmetry": 0.34, "isotope": "73Ge", "quadrupole_coupling_size_MHz": 52.2, "highest_NQR_line_MHz": 8.62}}}, "ground_state": {"method": "r²SCAN", "program": "dft", "energy_above_hull_meV_per_atom": 61, "magnetic_order": "none"}, "notes_on_the_results": {"notes": ["At Rh, Ge1 and Ge2, a coarser mesh of k-points may change the gradient by up to a quarter, or by 0.04 × 10²¹ V/m² where it is small."]}, "run_times": {"this_property": ["r²SCAN single point with electric field gradients, 2 runs (16 atoms): 16 s (288 k-points) and 29 s (480 k-points) on 16 vCPUs (AMD EPYC)."]}}